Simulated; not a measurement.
{"formula": "SrZrSe3", "space_group": "Pnma", "property": "surface energy and band edges", "of": {"face": "(1 0 1)", "termination": "Se, with Sr at 0.97 Å beneath it as cut"}, "method": {"name": "r²SCAN+rVV10 on a slab, with HSE06 for the band edges that are marked so", "program": "dft", "known_error": "In our tests on ten faces, ionisation energies were on average 0.4 eV off in HSE06 and 0.8 in r²SCAN, and up to 1.1 and 1.7 too low (MgO), and seven faces' affinities 0.3 and 0.4 eV off on average, and up to 0.9 and 1.2; the surface energy is untested."}, "notes": ["The cut isn't flat, but goes round some atoms.", "The slab is bare and stoichiometric. A learned potential (PET-OMat) chose its cut and starting positions, from which r²SCAN+rVV10 relaxed it, with its middle held. A reconstruction may have been missed."], "caution": "The crystal's structure or ground state is in some doubt; see the notes after the results.", "structure": {"cell": {"a": 8.955, "b": 3.968, "c": 14.495}, "sites": [["Sr", "4c", 0.0619, 0.25, 0.1782], ["Zr", "4c", 0.3293, 0.25, 0.9429], ["Se", "4c", 0.2082, 0.25, 0.7813], ["Se", "4c", 0.3398, 0.25, 0.5139], ["Se", "4c", 0.4815, 0.25, 0.108]], "relaxed_in": "r²SCAN+rVV10", "starting_structure": "a calculated one from the Materials Project", "slab": {"atoms": 60, "thickness_A": 22.9, "surface_cell": {"a": 3.97, "b": 17.04, "gamma": 90.0}}}, "values": {"surface_energy_J_per_m2": 0.46, "ionisation_energy_eV": 5.3, "electron_affinity_eV": 4.91, "ionisation_energy_hse06_eV": 5.5, "electron_affinity_hse06_eV": 4.76, "gap_at_face_eV": 0.39, "tensile_surface_stress_averaged_over_directions_N_per_m": 0.3, "outer_atoms_move_out_from_slab_middle_A": {"Se": -0.01}}, "ground_state": {"method": "r²SCAN+rVV10", "program": "dft", "energy_above_hull_meV_per_atom": 0, "magnetic_order": "none"}, "notes_on_the_results": {"notes": ["The cut breaks 14.8 Sr–Se (3.18 to 3.42 Å) bonds per nm², besides 3.0 Sr–Se (3.89 Å) contacts, for the two new faces together.", "The remaining notes are on the crystal's structure and ground state.", "In r²SCAN+rVV10, a gap as narrow as this crystal's is often half the real one, or less."]}, "run_times": {"this_property": ["The learned potential PET-OMat, first guess at the structure, which DFT may not use (20 atoms): 9 s on 4 vCPUs (Intel Xeon).", "The learned potential PET-OMat, screening and relaxations of candidate slabs, 3 runs (at most 128 atoms): from 28 s (1 face) to 4.7 min (14 faces) on 16 vCPUs, summing to 6.5 min.", "r²SCAN+rVV10 relaxation in a fixed cell (40 atoms, 12 k-points, cell with vacuum, 6 steps): 74 s on 16 vCPUs (Intel Xeon).", "r²SCAN+rVV10 single point (40 atoms, 16 k-points, cell with vacuum): 4 s on one H100 GPU.", "r²SCAN+rVV10 single point, 2 runs (20 atoms): 49 s (96 k-points) and 64 s (80 k-points) on 4 vCPUs (Intel Xeon).", "r²SCAN+rVV10 relaxation in a fixed cell, 5 runs (cell with vacuum): from 19 s (20 atoms, 18 k-points, 5 steps) to 1.8 min (60 atoms, 12 k-points, 6 steps) on 16 vCPUs (AMD EPYC), summing to 5.1 min.", "r²SCAN+rVV10 single point, 7 runs: from 14 s (40 atoms, 5 k-points, cell with vacuum) to 74 s (60 atoms, 16 k-points, cell with vacuum) on 16 vCPUs (AMD EPYC), summing to 4.3 min.", "r²SCAN+rVV10 single point (20 atoms, 10 k-points, cell with vacuum): 25 s on 4 vCPUs (AMD EPYC).", "r²SCAN+rVV10 single point with band energies, 3 runs (cell with vacuum): from 1.9 min to 2.2 min (both of those: 60 atoms, 16 k-points, bands at 21 k-points) on 16 vCPUs (AMD EPYC), summing to 6.2 min.", "r²SCAN+rVV10 single point with band energies, 2 runs (20 atoms, bands at 1 k-point): 21 s (32 k-points) and 22 s (42 k-points) on 4 vCPUs (AMD EPYC).", "HSE06 single point (20 atoms, 32 k-points): 35 s on 32 vCPUs (AMD EPYC).", "HSE06 single point, 2 runs (cell with vacuum): 65 s (20 atoms, 10 k-points) and 92 s (40 atoms, 5 k-points) on 16 vCPUs (AMD EPYC).", "Together these used 7.4 vCPU-hours and 4 s of an H100.", "These runs were for 3 cuts of its faces together."]}}